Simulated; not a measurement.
{"formula": "Cd2Re2O7", "space_group": "Fd-3m", "property": "relaxed structure and ground state", "method": {"name": "r²SCAN+D4", "program": "dft", "in_general": "The crystal is relaxed with density functional theory in a plane-wave PAW code, using r²SCAN+D4, with spin. That is r²SCAN, a meta-GGA functional, with the D4 correction for dispersion forces. DFT starts from a learned potential's guess (PET-MAD or PET-OMat) where that lies near the starting structure, and from the starting structure too where the guess goes far. A few collinear magnetic orders are tried wherever a moment survives, and the relaxation keeps the starting symmetry unless such an order lowers it. All this is at 0 K, for perfectly ordered crystals, without zero-point energy, spin–orbit coupling or a Hubbard U. D4 adds an attraction between pairs of atoms, whose strength goes by their elements, their numbers of neighbours and their estimated charges, and a term for triples. For many elements the pairs' strength can change abruptly with the number of neighbours, which put steps of up to 40 meV per atom in the energies of their measured crystals as we scaled the cells. Such steps turned up with Be, Na, Mg, K, Ca, Cr, Mn, Fe, Co, Ni, Rb, Sr, Tc, Ru, Pd, In, Sn, Cs, Ba, Eu, Re, Os, Tl and Pb, though seldom with some of them. Smaller ones, of up to about 7 meV per atom, also turned up with some of the other elements, most often Mo and W.", "caveats": ["The ground state's runs didn't search the filling of the open d or f shell, so a state of lower energy, perhaps with a gap, may have been missed."]}, "notes": ["The Re ions lie on a symmetry axis with their d level partly filled, and no run started from a Jahn–Teller distortion that alternates from ion to ion. So r²SCAN+D4 could have missed a gap that needs such a distortion, or an order of the orbitals or charges.", "The dispersion term of r²SCAN+D4 can change abruptly with an atom's number of neighbours. As we scaled measured crystals' cells, this put steps of up to 10 meV per atom in the energies of some with Re. We didn't check this crystal or its elements' references for such a step. One could make its cell and energy wrong."], "structure": {"origin_choice": 2, "cell": {"a": 10.232}, "sites": [["Cd", "16c", 0, 0, 0], ["Re", "16d", 0.5, 0.5, 0.5], ["O", "8a", 0.125, 0.125, 0.125], ["O", "48f", 0.4318, 0.125, 0.125]], "relaxed_in": "r²SCAN+D4", "starting_structure": "a measured one from the Crystallography Open Database", "before_relaxation": {"space_group": "Fd-3m", "origin_choice": 2, "cell": {"a": 10.219}, "sites": [["Cd", "16c", 0, 0, 0], ["Re", "16d", 0.5, 0.5, 0.5], ["O", "8a", 0.125, 0.125, 0.125], ["O", "48f", 0.4411, 0.125, 0.125]]}}, "values": {"volume_Å3_per_atom": 12.17, "density_g_per_cm3": 8.8, "formation_energy_eV_per_atom": -1.593, "band_gap_eV": 0.0, "magnetic_order": "antiferromagnetic", "net_spin_moment_μB_per_formula_unit": 0.0, "largest_atomic_spin_moment_μB": 0.9}, "measured": ["Measured at an unlisted temperature: a = 10.219 Å (Donohue et al., Inorganic Chemistry 4, 1152, 1965; COD 4344503). The relaxed volume is 0.4% larger. In the measured cell, the relaxed fractional coordinates put every atom within 0.10 Å of its measured place."], "notes_on_the_results": {"notes": ["Relaxed Cd₂Re₂O₇: space group Fd-3m, 22 atoms in the primitive cell, 12.17 Å³ per atom, 8.80 g/cm³", "Neighbours: Cd has 8 O (2 at 2.22 and 6 at 2.59 Å, the nearest two 180° apart). Re has 6 O at 1.94 Å [ReO₆ octahedron]. O1 has 4 Cd at 2.22 Å. O2 has 2 Re at 1.94 Å (138° apart) and 2 Cd at 2.59 Å. The shortest Cd–Cd distance is 3.62 Å, Cd–Re 3.62 Å and Re–Re 3.62 Å.", "Formation energy: −1.593 eV per atom, from hcp Cd (space group P6_3/mmc), hcp Re (space group P6_3/mmc) and O₂ molecules.", "Magnetism: undecided, since the lowest states are too close to rank with confidence. One has a net moment of 4.0 μB per formula unit, and the results here are for another, which is antiferromagnetic, with no net moment. Spins are opposed in 1/4 of the Re–Re pairs at 3.62 Å. The spins form (111) layers 3.0 Å apart, two up and two down. The moments within atomic spheres, whose radii are about 0.4 of each atom's shortest bond and so grow with it, are Re ±0.90 and ±0.66; O2 ±0.07 and ±0.02 μB.", "This is the lowest state found from six collinear starts. On the structure relaxed from parallel spins, rougher runs with fewer k-points give the states these energies in meV per Re, by the share of Re–Re pairs that are opposed: parallel, 0; this order (1/4 at 3.62 Å and half at 6.26 Å), +2.3; 1/3 at 3.62 Å and 2/3 at 6.26 Å, +22; 2/3 at 3.62 Å and 1/3 at 6.26 Å, +73. With each relaxed and with the full k-points, this state lies 3.8 meV per Re below parallel spins. The list leaves out further states, from +82 up.", "This order shifts atoms by up to 0.05 Å, which is averaged out in the structure above. Before that averaging, 3/4 of Re has 6 O (4 at 1.94 and 2 at 1.95 Å) and 1/4 has 6 O (3 at 1.92 and 3 at 1.93 Å).", "Band gap (r²SCAN+D4): none, so it is a metal. The density of states at the Fermi level, averaged over about 0.1 eV, is 0.23 per eV per atom."]}, "run_times": {"this_calculation": ["r²SCAN+D4 single point, 4 runs (22 atoms, 4×4×4 k-mesh): from 8 s (light settings) to 39 s (spin-polarised, light settings) on 4 vCPUs (AMD EPYC), summing to 77 s.", "r²SCAN+D4 single point, 8 runs (spin-polarised): from 12 s (44 atoms, 32 k-points, light settings) to 2.0 min (44 atoms, 256 k-points) on 16 vCPUs, summing to 5.3 min.", "r²SCAN+D4 relaxation, 3 runs (spin-polarised): from 9 s (22 atoms, 5×5×5 k-mesh, 9 steps) to 2.3 min (44 atoms, 72 k-points, 11 steps) on 16 vCPUs (AMD EPYC), summing to 3.8 min.", "r²SCAN+D4 single point with band energies (44 atoms, 256 k-points, bands at 68 k-points, spin-polarised): 3.3 min on 16 vCPUs (AMD EPYC).", "Together these used 3.4 vCPU-hours."]}}